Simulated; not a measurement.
{"formula": "HgIn4As4Se", "space_group": "R3m", "property": "point defect", "of": {"defect": "F on Se's site"}, "method": {"name": "r²SCAN+rVV10 supercell at one k-point, searched from several starting structures in PBEsol, corrected for its size, and set against HSE06's band edges", "program": "VASP 6.6.1, with our DFT code for the band edges and the permittivity, and pydefect 0.10.1 for the correction", "known_error": "Twenty donors' levels were 0.15 eV from measured ones on average, but the seven deeper than 0.1 eV were 0.4 off and the worst 1.4; formation energies were 0.5 eV off for Schottky and Frenkel pairs, nearly all in halides, and a like calculation of neutral oxygen vacancies was 0.8 eV off; those tests had no host whose gap r²SCAN closes."}, "notes": ["Charges from +1 to −1 were calculated, in a supercell of 70 atoms whose images lie 11.4 Å apart. There, at one mean-value k-point, away from Γ, VASP relaxed twelve defect structures with PBEsol, and then, with r²SCAN+rVV10, the best at each charge that the defect held. A relaxation stops, often at its first step in the second functional, once it is predicted to gain under 4 meV more in the first or 8 meV in the second, and that gain is counted. One that runs out of steps may have up to 50 meV left. The size correction (after Kumagai and Oba) uses a static permittivity of 14.5 to 15.3 by axis, from our DFT code's perturbation theory with r²SCAN. That functional gives this crystal next to no gap, so the permittivity is a rough one, from a coarse k-mesh that avoids the points of high symmetry.", "F₂ is taken as no richer than at 1000 K and 1 bar, and all else is at 0 K."], "caution": "Some of these results are doubtful; see the notes after them.", "structure": {"cell": {"a": 4.304, "c": 52.931}, "sites": [["Hg", "3a", 0, 0, 0], ["In", "3a", 0, 0, 0.1972], ["In", "3a", 0, 0, 0.3978], ["In", "3a", 0, 0, 0.5965], ["In", "3a", 0, 0, 0.7975], ["As", "3a", 0, 0, 0.0483], ["As", "3a", 0, 0, 0.2471], ["As", "3a", 0, 0, 0.4477], ["As", "3a", 0, 0, 0.8474], ["Se", "3a", 0, 0, 0.6458]], "relaxed_in": "r²SCAN+rVV10", "starting_structure": "a calculated one, made by putting other elements into a structure from the Materials Project or the Crystallography Open Database and relaxing it with the learned potential PET-OMat"}, "values": {"host_band_gap_eV": 0.3, "stable_charges": [1, 0], "transition_levels": [{"charges": "+1/0", "above_valence_band_eV": 0.3, "below_conduction_band_eV": 0.0, "kind": "shallow donor"}], "formation_energy_with_fermi_level_at_valence_band_top_eV": {"+1": 0.6, "0": 0.9}, "formation_energy_with_fermi_level_in_mid_gap_eV": 0.76, "growth_for_these_energies": {"favours_the_defect": "most", "chemical_potentials_from_elements_at_0_K_eV": {"F": -3.54, "Se": -0.65}, "in_equilibrium_with": ["the phases into which the crystal would decompose, in its place", "elemental As", "elemental Hg", "solid InAs from the Materials Project", "solid HgIn₃AsSe₄ (structure by analogy)", "solid InF₃ from the Materials Project"]}}, "ground_state": {"method": "r²SCAN+rVV10", "program": "our DFT code", "energy_above_hull_meV_per_atom": 10, "magnetic_order": "none"}, "notes_on_the_results": {"notes": ["Aligned by the mean electrostatic potential, HSE06's valence-band top lies 0.15 eV below r²SCAN+rVV10's, and its conduction-band bottom 0.14 eV above r²SCAN+rVV10's, whose gap is 0.01 eV with the supercell's settings. Since its bands meet or nearly do, r²SCAN+rVV10's edges needn't be the same states as HSE06's, so whatever rests on them is rough. Spin–orbit coupling is left out, and may narrow that gap by up to a few tenths of an eV. Unless it is said below, a deep level stays put while those edges move, so its depth changes by that edge's shift.", "The level (+1/0) is shallow: no deeper state of its electron was found by a search that began in PBEsol, and a hydrogen-like model with a calculated band mass of 0.049 free-electron masses binds it by under 0.01 eV.", "At a charge of +1, it has 1 In at 2.06 Å, where Se had 1 In at 2.60 Å and 3 Hg at 2.72 Å (of which 3 Hg are now 3.19 to 3.24 Å away), and lies 0.4 Å off the site.", "These energies put the crystal 10 meV per atom above its competing phases of other formulas, which is within the functional's error, so it is taken as level with them, which narrows the chemical potentials' range or fixes them.", "With the Fermi level at the valence-band top, the formation energy is 2.17 eV at a charge of −1. By these runs that charge is never stable, and in a larger cell the defect may not keep it.", "With so narrow a gap in r²SCAN the bands are far from parabolic, so the band mass is rough, and so is a shallow level's depth. Only the nearest neighbours are listed, so longer bonds may be left out.", "The remaining notes are on the crystal's structure and ground state.", "The ground state's bands, in r²SCAN+rVV10, touch or overlap only slightly, and that functional can close a real gap."]}, "run_times": {"this_property": ["Our DFT code, r²SCAN single point, 2 runs (10 atoms): 14 s (49 k-points) and 35 s (361 k-points) on 4 vCPUs (AMD EPYC).", "Our DFT code, r²SCAN single point with band energies, 2 runs (10 atoms, 196 k-points): 16 s (bands at 88 k-points) and 42 s (bands at 280 k-points) on 16 vCPUs (AMD EPYC).", "Our DFT code, r²SCAN single point with band energies (10 atoms, 196 k-points, bands at 3 k-points): 23 s on 4 vCPUs (AMD EPYC).", "Our DFT code, HSE06 single point (10 atoms, 64 k-points): 71 s on 16 vCPUs (AMD EPYC).", "Our DFT code, HSE06 single point with band energies, 2 runs (10 atoms, 64 k-points, bands at 3 k-points): 86 s to 1.9 min each on 16 vCPUs (AMD EPYC).", "Our DFT code, r²SCAN single point with band energies (10 atoms, 100 k-points, bands at 4 k-points): 10 s on 4 vCPUs (AMD EPYC).", "Our DFT code, r²SCAN DFPT permittivity and Born charges with their ground state (10 atoms, 25 k-points): 10 min on 4 vCPUs (Intel Xeon Platinum 8488C).", "Our DFT code, r²SCAN DFPT Γ-point phonons with their ground state (10 atoms, 25 k-points): 34 min on 4 vCPUs (AMD EPYC).", "pydefect, finite-size charge corrections, 11 runs: 2 to 3 s each on 4 vCPUs (AMD EPYC), summing to 24 s.", "Its runs, timed or not, include those on the perfect crystal, and any on an element, but not those behind its hull of competing phases."]}}